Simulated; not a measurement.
{"formula": "ScFeRhSi2", "space_group": "I-4m2", "property": "magnetic ground state among collinear orders", "method": {"name": "r²SCAN", "program": "dft", "known_error": "On metals of V to Ni other than oxides and halides in our tests, it told rightly whether a magnet has a net moment or is an antiferromagnet in 82 of 96, made strong magnets' net moments 14% too large on average, and gave moments to 13 of 22 that have no magnetic order. Its competing phases and elements may have used any of our builds. Put on one zero, their energies agreed within 0.13 meV per atom in nine of ten, but about one magnetic run in fifty ended in another state."}, "notes": ["The moments are spins alone, and a site's is that within a sphere whose radius is about 0.4 of its atom's shortest bond.", "r²SCAN puts the magnetic metals Cr, Fe and Co too low in energy beside many of their compounds, so one that has been made can seem unstable, most of all where that element is among its competing phases.", "Plain r²SCAN's moments in the antiferromagnetic metals that we tested were about right where the measured ones are large, but 1 to 2 μB too high where those are about 2 μB or less. Plain r²SCAN also gives moments, small or large, to many metals that have no magnetic order."], "caution": "Some of these results are doubtful; see the notes after them.", "structure": {"cell": {"a": 3.93, "c": 9.568}, "sites": [["Sc", "2a", 0, 0, 0], ["Fe", "2c", 0, 0.5, 0.25], ["Rh", "2d", 0, 0.5, 0.75], ["Si", "4e", 0, 0, 0.3764]], "relaxed_in": "r²SCAN", "starting_structure": "a calculated one from the Alexandria database"}, "values": {"magnetic_order": "antiferromagnetic", "kind_of_order_is_decided_in_this_method": true, "net_moment_μB_per_formula_unit": 0.0, "site_moments_μB": {"Sc": [0.06, -0.06], "Fe": [1.42, -1.42], "Si": [0.03, -0.03, 0.0]}}, "ground_state": {"method": "r²SCAN", "program": "dft", "energy_above_hull_meV_per_atom": 64}, "notes_on_the_results": {"notes": ["Spins are opposed in half of the Fe–Fe pairs at 3.93 Å and in half at 5.53 Å. The spins form alternating (101) layers, 3.6 Å apart.", "This is the lowest state found from seven collinear starts. With the two compared states relaxed and with the full k-points, this state lies 30 meV per Fe below the state without moments.", "In its magnetic order, a distortion strains the crystal by up to 0.2% and shifts atoms by up to 0.02 Å, which is averaged out in the structure that is given."]}}